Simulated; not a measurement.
{"formula": "C9H9Br3", "space_group": "P-1", "property": "effective masses", "method": {"name": "r²SCAN+rVV10 without spin–orbit coupling or phonons, as the bare bands' conductivity masses, averaged over each edge's carriers at 300 K", "program": "The DFT code and BoltzTraP2 26.3.1"}, "notes": ["A carrier's mass is the harmonic mean over directions.", "The distance to the next band is the least at one k-point, among the states within 0.1 eV of the edge.", "Coordinates of k are in the reciprocal axes of the conventional cell.", "The remaining notes are on the crystal's structure and ground state.", "In a crystal of molecules, the gap in r²SCAN+rVV10 was typically 35 to 45% narrower than by G₀W₀ in our tests."], "caution": "Some of these results are doubtful; see the notes after them.", "values": {"electron_mass_mₑ": 0.59, "electron_masses_by_direction_mₑ": {"at 13° from the normal to the ac plane": 0.4, "at 2° from c": 0.41, "at 2° from the normal to the bc plane": 8.5}, "electron_density_of_states_mass_mₑ": 0.99, "effective_density_of_conduction_states_at_300_K_per_cm3": 2.5e+19, "conduction_bottom_at": "Γ", "distance_to_the_next_conduction_band_eV": 0.03, "hole_mass_mₑ": 5.8, "hole_masses_by_direction_mₑ": {"at 24° from the normal to the bc plane": 4.0, "at 8° from c": 4.6, "at 9° from the normal to the ac plane": 18}, "hole_density_of_states_mass_mₑ": 8.4, "effective_density_of_valence_states_at_300_K_per_cm3": 6.1e+20, "valence_top_at": "near k = (−0.39, 0.24, 0.28)", "distance_to_the_next_valence_band_eV": 0.0}, "structure": {"cell": {"a": 7.471, "b": 8.992, "c": 9.052, "alpha": 120.19, "beta": 107.86, "gamma": 93.05}, "sites": [["C", "2i", 0.2177, 0.2109, 0.1246], ["C", "2i", 0.2343, 0.3308, 0.3199], ["C", "2i", 0.2413, 0.2733, 0.4384], ["C", "2i", 0.2437, 0.5121, 0.3957], ["C", "2i", 0.2529, 0.3821, 0.6205], ["C", "2i", 0.2605, 0.6327, 0.5768], ["C", "2i", 0.2549, 0.3073, 0.7357], ["C", "2i", 0.2631, 0.5604, 0.683], ["C", "2i", 0.2763, 0.8268, 0.6569], ["H", "2i", 0.0946, 0.2205, 0.0296], ["H", "2i", 0.1555, 0.8651, 0.6995], ["H", "2i", 0.1214, 0.2039, 0.6707], ["H", "2i", 0.1984, 0.073, 0.0833], ["H", "2i", 0.2683, 0.4088, 0.8743], ["H", "2i", 0.2777, 0.8622, 0.5589], ["H", "2i", 0.3471, 0.2502, 0.1075], ["H", "2i", 0.4095, 0.9061, 0.7813], ["H", "2i", 0.3757, 0.245, 0.7469], ["Br", "2i", 0.2313, 0.5935, 0.2353], ["Br", "2i", 0.2359, 0.0298, 0.3524], ["Br", "2i", 0.2833, 0.7223, 0.9309]], "relaxed_in": "r²SCAN+rVV10", "starting_structure": "a measured one from the Crystallography Open Database"}, "ground_state": {"method": "r²SCAN+rVV10", "program": "dft", "energy_above_hull_meV_per_atom": 117, "magnetic_order": "none"}, "notes_on_the_results": {"notes": ["A check of the slopes at some points suggests that the interpolation makes the holes about 9% too heavy."], "on_the_method": {"known_error": "We have no test on crystals of molecules or on bands as narrow as its holes', whose masses depend strongly on the functional, and whose real carriers often hop as small polarons."}}, "run_times": {"this_property": ["r²SCAN+rVV10 single point with band energies, 6 runs (42 atoms, 3×3×3 k-mesh): from 8 s (bands at 1 k-point) to 31 s (bands at 320 k-points) on 16 vCPUs (AMD EPYC), summing to 2.1 min.", "BoltzTraP2, band interpolation and Boltzmann transport (42 atoms, 6 bands, 578 irreducible k-points): 7 s on 4 vCPUs (AMD EPYC).", "Together these used 34 vCPU-minutes."]}}